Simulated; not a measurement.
{"formula": "Ca2NiCoSi4O12", "space_group": "C2", "property": "altermagnetism and spin splitting", "method": {"name": "r²SCAN+U (U = 2.4 eV on Ni and 2.3 eV on Co)", "program": "dft", "known_error": "Its classing of a given order agreed with a second analysis for all 137 antiferromagnets in our tests, so it is as sure as the calculated order and structure."}, "notes": ["The remaining notes are on the crystal's structure and ground state.", "In our tests on oxides, the gap in r²SCAN with a U missed measured ones by 0.5 eV on average, and was about as often too wide as too narrow.", "r²SCAN+U can choose the wrong magnetic order, or give one to a crystal that really has none."], "structure": {"cell": {"a": 9.801, "b": 8.915, "c": 5.249, "beta": 105.81}, "sites": [["Ca", "2a", 0, 0, 0], ["Ca", "2b", 0, 0.4039, 0.5], ["Ni", "2a", 0, 0.6106, 0], ["Co", "2b", 0, 0.7936, 0.5], ["Si", "4c", 0.2131, 0.1092, 0.521], ["Si", "4c", 0.2124, 0.295, 0.0194], ["O", "4c", 0.1167, 0.6134, 0.3915], ["O", "4c", 0.1174, 0.7893, 0.8982], ["O", "4c", 0.1386, 0.4524, 0.9284], ["O", "4c", 0.1398, 0.952, 0.4283], ["O", "4c", 0.1482, 0.1832, 0.755], ["O", "4c", 0.1498, 0.2208, 0.2561]], "relaxed_in": "r²SCAN+U (U = 2.4 eV on Ni and 2.3 eV on Co)", "starting_structure": "a calculated one from the Materials Project"}, "values": {"is_altermagnet": false, "largest_spin_moment_within_a_sphere_μB": 2.63}, "ground_state": {"method": "r²SCAN+U", "program": "dft", "energy_above_hull_meV_per_atom": 0, "magnetic_order": "antiferromagnetic"}, "notes_on_the_results": {"notes": ["In the calculated order, spins are parallel out to 5.25 Å, and opposed in all of the Co–Ni pairs at 5.65 Å and in all of the Co–Co pairs at 6.62 Å. The real crystal's pattern can be another.", "It isn't an altermagnet, since a translation takes one spin's atoms to the other's, which makes the two spins' bands the same at every k-point. None of the orders that were searched is one."]}}